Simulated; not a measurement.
{"formula": "K2GeF6", "space_group": "P-3m1", "property": "point defect", "of": {"defect": "S on F's site"}, "method": {"name": "HSE06 supercell at one k-point, with the atoms held where r²SCAN left them after a search in PBEsol, and corrected for its size", "program": "VASP 6.6.1, with our DFT code for the band gap and the permittivities, and pydefect 0.10.1 for the correction"}, "notes": ["Charges from +3 to −1 were calculated, in a supercell of 54 atoms whose images lie 9.7 Å apart. There, at one mean-value k-point, away from Γ, VASP relaxed 15 defect structures with PBEsol, and then, with r²SCAN, the best at each charge that the defect held. A relaxation stops, often at its first step in the second functional, once it is predicted to gain under 4 meV more in the first or 8 meV in the second, and that gain is counted. One that runs out of steps may have up to 50 meV left. The size correction (after Kumagai and Oba) uses a static permittivity of 5.7 to 7.5 by axis.", "The remaining notes are on the crystal's structure and ground state.", "The gap of a halide in r²SCAN is typically 25 to 35% too narrow, by our tests."], "caution": "Some of these results are doubtful; see the notes after them.", "structure": {"cell": {"a": 5.61, "c": 4.614}, "sites": [["K", "2d", "1/3", "2/3", 0.2991], ["Ge", "1a", 0, 0, 0], ["F", "6i", 0.1539, 0.8461, 0.7805]], "relaxed_in": "r²SCAN", "starting_structure": "a measured one from the Crystallography Open Database"}, "values": {"host_band_gap_eV": 8.74, "stable_charges": [3, 1, 0, -1], "further_charges_may_be_stable": true, "transition_levels": [{"charges": "+3/+1", "above_valence_band_eV": 2.44, "below_conduction_band_eV": 6.3}, {"charges": "+1/0", "above_valence_band_eV": 3.77, "below_conduction_band_eV": 4.97}, {"charges": "0/-1", "above_valence_band_eV": 5.44, "below_conduction_band_eV": 3.3}]}, "ground_state": {"method": "r²SCAN", "program": "our DFT code", "energy_above_hull_meV_per_atom": 0, "magnetic_order": "none"}, "notes_on_the_results": {"notes": ["VASP then ran HSE06 on five of the defect's structures and on the perfect cell, with the atoms held. Those are the states that were stable in r²SCAN or might become so, and the hybrid hasn't tested any other charge. The valence-band top is the perfect cell's highest level, moved by r²SCAN's step from its k-point to the true top, and the gap of 8.7 eV is HSE06's by our DFT code.", "As the Fermi level rises through the gap, the defect's charge goes from +3 to +1, then 0, then −1. (+3/+1) lies 2.44 eV above the valence-band top and 6.30 eV below the conduction-band bottom. It takes more than one electron at once (negative U), and there the charge +2 lies 0.20 eV higher. (+1/0) lies 3.77 eV above the valence-band top and 4.97 eV below the conduction-band bottom. (0/−1) lies 5.44 eV above the valence-band top and 3.30 eV below the conduction-band bottom.", "Counting from the valence-band top, the study from r²SCAN's energies, in the same gap, has (+3/+1) at 2.34 eV; (+1/0) at 3.54 eV; (0/−1) at 5.52 eV.", "At a charge of −1, it has 1 Ge at 2.12 Å and 4 K at 2.89 to 2.98 Å, where F had 1 Ge at 1.81 Å and 4 K at 2.82 to 2.96 Å. At a charge of 0, with one unpaired electron and 84% of the atoms' spin on one S, it has 1 Ge at 2.21 Å and 3 K at 2.90 to 2.99 Å, where F had 1 Ge at 1.81 Å and 3 K at 2.83 Å, and lies 0.3 Å off the site. At a charge of +1, it has 1 F at 1.73 Å, where F had 1 Ge at 1.81 Å (of which 1 Ge is now 2.30 Å away), and lies 0.6 Å off the site, and one F atom has moved 0.7 Å towards the defect's site. At a charge of +3, it has 2 F at 1.61 Å, where F had 1 Ge at 1.81 Å (of which 1 Ge is now 2.55 Å away), and lies 0.7 Å off the site, and one F atom has moved 1.4 Å towards the defect's site.", "At a charge of +3, HSE06 leaves a force of 1.1 eV/Å, net of any in the perfect cell, on an atom, so that state might gain up to some tenths of an eV by relaxing.", "No charge more positive than +3 was calculated, though it may reach one, so a level may be missing. Only the nearest neighbours are listed, so longer bonds may be left out.", "HSE06 often makes so wide a gap too narrow, by a few tenths of an eV or, in the widest, by over 2 eV, so levels may lie further from one edge or both than is given, and one just inside the true gap may be missed."], "on_the_method": {"known_error": "Only two deep acceptors' levels were checked, which were 0.06 and 0.13 eV deeper than measured."}}, "run_times": {"this_property": ["Our DFT code, r²SCAN single point (9 atoms, 80 k-points): 5 s on 4 vCPUs (AMD EPYC).", "Our DFT code, HSE06 single point with band energies (9 atoms, 48 k-points, bands at 2 k-points): 18 s on 16 vCPUs (AMD EPYC).", "Our DFT code, r²SCAN single point with band energies (9 atoms, 175 k-points, bands at 4 k-points): 7 s on 4 vCPUs (AMD EPYC).", "Our DFT code, r²SCAN DFPT Γ-point phonons, permittivity and Born charges with their ground state (9 atoms, 80 k-points, further k-points of its own for the field's response): 13 s on 16 vCPUs (AMD EPYC).", "pydefect, finite-size charge corrections, 20 runs: 2 to 3 s each on 4 vCPUs, summing to 44 s.", "Its runs, timed or not, include those on the perfect crystal, and the semilocal search for the defect's structures."]}}